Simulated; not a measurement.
{"formula": "TlMgNpBr6", "space_group": "P-31c", "property": "magnetic ground state among collinear orders", "method": {"name": "r²SCAN+rVV10", "program": "dft", "known_error": "On compounds of Ce, Yb and the actinides in our tests, it told rightly whether a magnet has a net moment or is an antiferromagnet in 29 of 41, and gave moments to 30 of 43 that have no magnetic order."}, "notes": ["The moments are spins alone, and a site's is that within a sphere whose radius is about 0.4 of its atom's shortest bond.", "The values with spin–orbit coupling rest on a further run, with no atom moved and the spins started along c. All the others leave it out. A small change in an actinide's spin doesn't show that the coupling matters little.", "A partly filled 5f shell has several states in r²SCAN, and a calculation can end in one that is up to 0.1 eV per atom above the lowest, with another gap and another ranking of the magnetic orders.", "The moments on neptunium are the spins alone, without the orbital moment, which opposes the spin and is usually as large or larger. The real moments on neptunium, and their order, may be quite different, or they may vanish.", "r²SCAN puts the filled 5f levels of neptunium too high and the empty ones too low, so the real gap may be much wider than r²SCAN's, as it was by 1.5 to 2 eV in our tests of three dioxides.", "With spin–orbit coupling a gap in r²SCAN+rVV10 is usually too narrow, so it needn't be nearer the real one than the gap without."], "caution": "Some of these results are doubtful; see the notes after them.", "values": {"magnetic_order": "ferromagnetic", "kind_of_order_is_decided_in_this_method": false, "net_moment_μB_per_formula_unit": 4.0, "magnetisation_T": 0.15, "site_moments_μB": {"Np": 3.76}, "with_spin_orbit": {"sizes_of_spin_moments_μB": {"Np": 3.63}, "net_spin_moment_μB_per_formula_unit": 3.88}, "without_it_on_the_same_k_points": {"sizes_of_spin_moments_μB": {"Np": 3.76}, "net_spin_moment_μB_per_formula_unit": 4.0}, "list_of_orders": [{"order": "spins opposed in 2/3 of the Np–Np pairs at 7.28 Å and half at 7.99 Å", "energy_meV_per_magnetic_atom": -0.2}, {"order": "spins opposed in 2/3 of the Np–Np pairs at 7.28 Å and 1/3 at 7.99 Å", "energy_meV_per_magnetic_atom": -0.2}, {"order": "spins opposed in 2/3 of the Np–Np pairs at 7.28 Å and 2/3 at 7.99 Å", "energy_meV_per_magnetic_atom": -0.1}, {"order": "spins opposed in none of the Np–Np pairs at 7.28 Å and all at 7.99 Å", "energy_meV_per_magnetic_atom": 0.0}, {"order": "parallel spins", "energy_meV_per_magnetic_atom": 0}]}, "structure": {"cell": {"a": 7.283, "c": 13.594}, "sites": [["Tl", "2b", 0, 0, 0], ["Mg", "2c", "1/3", "2/3", 0.25], ["Np", "2d", "2/3", "1/3", 0.25], ["Br", "12i", 0.0231, 0.3819, 0.1345]], "relaxed_in": "r²SCAN+rVV10", "starting_structure": "a calculated one from the Alexandria database"}, "ground_state": {"method": "r²SCAN+rVV10", "program": "dft", "energy_above_hull_meV_per_atom": 77}, "notes_on_the_results": {"notes": ["By their coarse meshes of k-points, the list's energies can be several meV off.", "The magnetic order is undecided, since the lowest states are too close to rank with confidence. One of them has opposed spins and no net moment, and the values are for another. The spins lie 7.3 Å or more apart and hardly couple, so they would be paramagnetic at all but the lowest temperatures.", "This is the lowest state found from six collinear starts. The list's distances and energies, per Np, are from rougher runs with fewer k-points, on the structure relaxed from parallel spins. The differences below zero are too small for those runs to tell, and the lowest had no final run. The list leaves out further states, from 0.0 up."]}}